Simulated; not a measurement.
{"formula": "CaAg2MgF6", "space_group": "P2_1/c", "property": "spin–orbit splittings at the band edges", "method": {"name": "r²SCAN with spin–orbit coupling", "program": "dft", "known_error": "In our tests on 11 semiconductors with no atom heavier than tellurium, r²SCAN's split-off energies were typically 5% under the measured ones (in Carrier and Wei, arXiv:cond-mat/0403409), while its gaps are usually too narrow, and its spin splittings have had only one test against measurement (Sakano et al., arXiv:1205.3005)."}, "notes": ["The bands, and so the gap, were made self-consistent with spin–orbit coupling, with no atom moved.", "The crystal has an inversion, which with time reversal keeps every level twofold, so no band's spins are split.", "Coordinates of k are in the reciprocal axes of the conventional cell.", "The remaining notes are on the crystal's structure and ground state.", "r²SCAN puts Cu's and Ag's filled d levels too high, so such a compound's gap is typically 1 to 2 eV too narrow, and can close."], "values": {"r²SCAN_gap_without_the_coupling_eV": 2.78, "r²SCAN_gap_with_the_coupling_eV": 2.68, "valence_top_at": "near k = (0.46, 0, −0.87)", "conduction_bottom_at": "Γ", "valence_spin_splitting_meV": 0, "valence_spin_splitting_coefficient_α_eV_Å": 0, "conduction_spin_splitting_meV": 0, "conduction_spin_splitting_coefficient_α_eV_Å": 0}, "structure": {"cell": {"a": 5.703, "b": 5.812, "c": 9.879, "beta": 124.78}, "sites": [["Ag", "4e", 0.2645, 0.0446, 0.7503], ["Ca", "2a", 0, 0, 0], ["Mg", "2d", 0.5, 0, 0.5], ["F", "4e", 0.1645, 0.0345, 0.2668], ["F", "4e", 0.2759, 0.6937, 0.0524], ["F", "4e", 0.3682, 0.2223, 0.0569]], "relaxed_in": "r²SCAN", "starting_structure": "a calculated one from the Alexandria database"}, "ground_state": {"method": "r²SCAN", "program": "dft", "energy_above_hull_meV_per_atom": 37, "magnetic_order": "none"}, "notes_on_the_results": {"notes": ["Without the coupling, neither edge is a threefold level that lies clear of the other bands, so no split-off energy is given."]}, "run_times": {"this_property": ["r²SCAN+SOC single point with band energies (20 atoms, 36 k-points, with a search for the band edges over many further k-points): 22 s on 16 vCPUs (AMD EPYC)."]}}